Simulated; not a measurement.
{"fragment": "SiCH3", "formula": "SiCH3", "face": "ScSi(010)", "about": "Part of a network of reactions for the thermal atomic layer deposition of ScSi on itself. The slab was cut from the crystal at rev-vdW-DF2's lattice (a = 3.975, b = 9.870, c = 3.658 Å), and is 7.6 Å thick, with its lowest 50% of atoms held and Sc and Si outermost. In rev-vdW-DF2 it had the lowest surface energy of 26 endings of 9 low-index faces that aren't polar, each in its smallest cell, at chemical potentials midway between those of the film's equilibria with its two neighbouring solids. In rev-vdW-DF2's tests of this slab with Cl, CO and an adatom, a finer k-mesh than the energies' moved an energy of adsorption by up to 0.01 eV (0.6%), a wider cell (where the site was the same) by 0.007 eV (0.3%), and more held layers by 0.02 eV (1.1%), where the percentages are of those energies' mean size. Its low work function can bring the program's warning of density in the vacuum, but 7.5 Å more vacuum moved the energies of HN(CH₃)₂, CH₃ and Br by at most 0.001 eV (0.1% of their binding).", "method": "Plane-wave PAW DFT. rev-vdW-DF2 made the structures and vibrations, from starts that learned potentials proposed, and r²SCAN+rVV10, optB88-vdW and RPBE are single points on those structures. optB88-vdW is close kin to rev-vdW-DF2, so their agreement shows little, and RPBE has no dispersion, so it binds large fragments too weakly. A star marks what is adsorbed. Each fragment is alone in its cell on a clean face, where a film that grows is crowded and rough. Energies are electronic, with no zero-point energy unless they say so. The slab is Sc32Si32, with its lowest 32 atoms held, in a cell of 1.16 nm² by 25 Å, with a dipole correction. Its k-mesh is 2×2 shifted for structures and 3×3 for energies, which are extrapolated from a Gaussian smearing of 0.2 eV. Each energy had a search for lower electronic states. rev-vdW-DF2's also tested for a magnet, and the other methods have spin only where it found one. Free molecules and solids were relaxed in rev-vdW-DF2 too, in cells and meshes of their own, and each method has one cutoff for them and the slab. Atoms count as bonded within 1.22 times the sum of their covalent radii plus 0.1 Å, and hollows of different stacking aren't told apart. Wavenumbers are with the slab held still, so by the reduced mass the stretch of a bond to one of its atoms is too low, by up to about half where that atom is much the lighter.", "search": "The learned potential PET-MAD relaxed 40 starts, which were made by docking it at random sites. It then tried 16 changes to the lowest. Another learned potential relaxed 96 more starts. DFT relaxed 4 of the proposed structures.", "known_errors": ["Against 9 binding energies of H, O and small molecules on Ru, Rh and Ir, derived from measurements, the mean absolute error was 0.33 eV (29% of the mean size) in rev-vdW-DF2, 0.49 (43%) in r²SCAN+rVV10, 0.33 (29%) in optB88-vdW and 0.29 (25%) in RPBE. In rev-vdW-DF2, all of them were too strong. RPBE's error is mostly that of NH₃ and two alkanes, which it binds too weakly or not at all. In rev-vdW-DF2, 7 differences between them of over 0.2 eV (0.61 on average) were 25% off, and 100% had the right sign. So rev-vdW-DF2 missed our pass mark (0.2 eV and 25%, with differences under 50% off and 85% right in sign). Trends between faces are barely tested. No measured case had a halogen, a precursor or a large ligand, or was on Mo or a compound.", "A random 75 early fragments were searched again, about three times as hard and from another seed. In rev-vdW-DF2 that found a state over 0.1 eV lower (3% of a mean formation energy) in 6 of them, by at most 0.8 eV. The larger ones among them had had about 50 to 65 starts on PET-MAD, where later ones have 112."], "formation_energy_eV": {"reaction": "CH4(g) + SiH4(g) → SiCH3* + 2.5 H2(g)", "rev-vdW-DF2": -0.16, "r²SCAN+rVV10": -0.12, "optB88-vdW": -0.12, "RPBE": 0.42, "range": "0.58 eV, 283% of their mean size (0.04 eV without RPBE)", "signs": "differ, but only by RPBE's"}, "in_rev-vdW-DF2": {"bonded": "Si to 4 Sc and 1 Si", "bonds_to_the_slab_Å": {"Si5–Si(s)": [2.3], "Si5–Sc(s)": [2.84, 2.84, 3.13, 3.14]}, "own_bonds_Å": {"C1–H2": 1.1, "C1–H3": 1.12, "C1–H4": 1.12, "C1–Si5": 1.98}, "bader_charge_e": -0.83, "bader_charges_e": {"C1": -0.66, "H2": 0.04, "H3": -0.06, "H4": -0.06, "Si5": -0.08}, "work_function_eV": {"clean": 2.93, "with_it": 3.14}, "d_band_centre_of_the_bonded_atoms_when_clean_eV": 1.38, "largest_move_of_a_slab_atom_Å": 0.34, "wavenumbers_cm-1": "94 121 162 219 277 301 543 710 742 1291 1315 1424 2737 2763 2965", "poses_and_their_eV_above_it_on_the_structures_mesh": [["Si to 4 Sc and 1 Si", 0.0], ["Si to 4 Sc and 1 Si", 0.03], ["C to 1 Sc; Si to 4 Sc and 1 Si", 0.03]], "structure_Å": "C1 0.00 0.00 2.38; H2 -0.18 0.16 3.46; H3 -0.10 -1.11 2.26; H4 1.10 0.19 2.26; Si5 -1.32 1.22 1.54; Si(s) -1.13 1.04 -0.75; Sc(s) -3.76 1.02 0.09; Sc(s) 1.45 1.08 0.08; Sc(s) -0.95 -1.53 0.08; Sc(s) -1.33 3.66 0.09"}, "run_times": ["a search for a fragment's poses with the learned potential PET-MAD (69 atoms): 175 s on 16 vCPUs (Intel Xeon).", "relaxations with a learned potential, and not DFT (69 atoms): 12 s on one shared H100.", "rev-vdW-DF2 relaxation of a slab, 5 runs (64 to 69 atoms): 55 to 149 s each on 16 vCPUs (AMD EPYC, Intel Xeon).", "rev-vdW-DF2 single point on a slab, with a search for lower electronic states, 3 runs (64 to 69 atoms): 26 to 358 s each on 16 vCPUs (AMD EPYC, Intel Xeon).", "r²SCAN+rVV10 single point on a slab, with a search for lower electronic states, 2 runs (64 to 69 atoms): 99 to 171 s each on 16 vCPUs (AMD EPYC).", "optB88-vdW single point on a slab, with a search for lower electronic states, 2 runs (64 to 69 atoms): 34 to 78 s each on 16 vCPUs (AMD EPYC).", "RPBE single point on a slab, with a search for lower electronic states, 2 runs (64 to 69 atoms): 48 to 49 s each on 16 vCPUs (Intel Xeon).", "rev-vdW-DF2 force constants of an adsorbate by finite differences in the DFT code (69 atoms): 290 s on 16 vCPUs (AMD EPYC)."]}